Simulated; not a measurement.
{"formula": "MgIn2SnO6", "space_group": "R3", "property": "Raman spectrum", "method": {"name": "harmonic modes at Γ, from force constants, Born charges and Raman tensors by perturbation theory in r²SCAN, with Placzek's formula for a powder's areas at 532 nm and 300 K, off resonance", "program": "The DFT code, with our own scripts for the modes, their symmetries and their areas", "known_error": "In our tests on 40 insulators, half of 110 measured Raman lines were met within 1.4%, and nine in ten within 7%; the line of largest area was the one that is measured strongest in 8 of 10 crystals (whose spectra we took from memory), and no efficiency was set against a measured one."}, "notes": ["Strongest means of largest area. Widths aren't calculated, and a narrow line may stand taller.", "Only a few kinds of bond are examined in naming a mode's motion, so it may also stretch others.", "The values leave out spin–orbit coupling.", "The remaining notes are on the crystal's structure and ground state.", "The gap in r²SCAN is typically 20 to 30% too narrow, by our tests."], "caution": "Some of these results are doubtful; see the notes after them.", "structure": {"cell": {"a": 5.382, "c": 14.298}, "sites": [["Mg", "3a", 0, 0, 0], ["In", "3a", 0, 0, 0.2148], ["In", "3a", 0, 0, 0.7151], ["Sn", "3a", 0, 0, 0.5041], ["O", "9b", 0.0169, 0.7134, 0.6021], ["O", "9b", 0.0214, 0.3772, 0.7702]], "relaxed_in": "r²SCAN", "starting_structure": "a calculated one from the Alexandria database"}, "values": {"lines_allowed_by_symmetry": 18, "strongest_line_cm-1": 636, "strongest_line_percent_of_area": 20, "strongest_line_efficiency_1e-9_per_cm_per_sr": 48, "total_efficiency_1e-9_per_cm_per_sr": 240, "lines": [{"frequency_cm-1": 139, "symmetry": "A", "area_percent_of_strongest": 45, "kinetic_energy_and_motion": "In 74%, Sn 21%"}, {"frequency_cm-1": 176, "symmetry": "E", "area_percent_of_strongest": 4, "kinetic_energy_and_motion": "In 83%"}, {"frequency_cm-1": 199, "symmetry": "A", "area_percent_of_strongest": 71, "kinetic_energy_and_motion": "In 58%, Sn 18%"}, {"frequency_cm-1": 217, "symmetry": "E", "area_percent_of_strongest": 7, "kinetic_energy_and_motion": "In 48%, Sn 39%"}, {"frequency_cm-1": 275, "symmetry": "E", "area_percent_of_strongest": 10, "kinetic_energy_and_motion": "O 90%"}, {"frequency_cm-1": 291, "symmetry": "A", "area_percent_of_strongest": 19, "kinetic_energy_and_motion": "O 63%, Mg 28%"}, {"frequency_cm-1": 305, "symmetry": "E", "area_percent_of_strongest": 16, "kinetic_energy_and_motion": "O 56%, Mg 29%"}, {"frequency_cm-1": 321, "symmetry": "A", "area_percent_of_strongest": 3, "kinetic_energy_and_motion": "Mg 53%, Sn 22%"}, {"frequency_cm-1": 326, "symmetry": "E", "area_percent_of_strongest": 8, "kinetic_energy_and_motion": "O 50%, Mg 45%"}, {"frequency_cm-1": 396, "symmetry": "A", "area_percent_of_strongest": 6, "kinetic_energy_and_motion": "O 99%"}, {"frequency_cm-1": 406, "symmetry": "E", "area_percent_of_strongest": 18, "kinetic_energy_and_motion": "O 89%"}, {"frequency_cm-1": 458, "symmetry": "E", "area_percent_of_strongest": 19, "kinetic_energy_and_motion": "O 87%; stretches Sn–O and Mg–O"}, {"frequency_cm-1": 471, "symmetry": "A", "area_percent_of_strongest": 79, "kinetic_energy_and_motion": "O 97%"}, {"frequency_cm-1": 508, "symmetry": "E", "area_percent_of_strongest": 14, "kinetic_energy_and_motion": "O 97%"}, {"frequency_cm-1": 523, "symmetry": "A", "area_percent_of_strongest": 20, "kinetic_energy_and_motion": "O 96%; stretches Sn–O and Mg–O"}, {"frequency_cm-1": 581, "symmetry": "A", "area_percent_of_strongest": 38, "kinetic_energy_and_motion": "O 99%"}, {"frequency_cm-1": 609, "symmetry": "E", "area_percent_of_strongest": 22, "kinetic_energy_and_motion": "O 97%; stretches Sn–O"}, {"frequency_cm-1": 636, "symmetry": "A", "area_percent_of_strongest": 100, "kinetic_energy_and_motion": "O 99%; stretches Sn–O"}], "optical_modes_by_where_symmetry_allows_them": {"Raman and infrared": "9A + 9E"}, "mean_electronic_permittivity": 4.02}, "ground_state": {"method": "r²SCAN", "program": "dft", "energy_above_hull_meV_per_atom": 19, "magnetic_order": "none"}, "notes_on_the_results": {"notes": ["The line at 471 cm⁻¹ is 79% as strong as the strongest, so the calculation's error could make them change places.", "In the vibration at 636 cm⁻¹, with the largest move of an atom taken as 0.1 Å, the first-order changes of length include +0.05 to +0.10 Å for Sn–O (2.04 to 2.12 Å long, and changing most at 2.04), −0.06 Å for Mg–O (2.06 to 2.20 Å long) and −0.07 to +0.03 Å for In–O (2.12 to 2.27 Å long, and changing most at 2.13).", "For the three strongest lines, the sites with at least 15% of the kinetic energy are: O2 (71%) and O1 (29%) in the A line at 636 cm⁻¹; O2 (57%) and O1 (40%) in the A line at 471 cm⁻¹; In2 (57%) and Sn (18%) in the A line at 199 cm⁻¹. An element's sites are numbered in the structure's order.", "With a least direct gap of only 2.56 eV in r²SCAN, the Raman strengths are rough, and in our test a gap of 1.2 eV gave ZnO the wrong strongest line. They grow fast as a gap narrows, so any error in the gap shows in them, and a laser of 2.33 eV that is near the real gap, or above it, gives other strengths, by resonance.", "Polar modes are given at their transverse frequencies, with only the Raman area that is scattered within about 15 cm⁻¹ of those. Their longitudinal and oblique waves scatter at other frequencies, up to 659 cm⁻¹, and are left out of the lines, the total and the shares.", "A separate calculation of its harmonic spectrum, by frozen waves, found no imaginary mode at its own wavevectors."]}, "run_times": {"this_property": ["r²SCAN DFPT Γ-point phonons, permittivity and Born charges with their ground state (10 atoms, 5×5×5 k-mesh, further k-points of its own for the field's response): 22 s on 16 vCPUs (AMD EPYC).", "r²SCAN DFPT Raman tensors and χ⁽²⁾ with their ground state (10 atoms, 5×5×5 k-mesh, further k-points of its own for the field's response): 53 s on 16 vCPUs (AMD EPYC).", "Together these used 20 vCPU-minutes."]}}